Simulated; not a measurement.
{"formula": "BaY2PdO5", "space_group": "P4/mbm", "property": "lattice thermal conductivity", "of": {"temperature_K": 600}, "method": {"name": "the phonons' Boltzmann equation with three-phonon, four-phonon and isotope scattering, and wave-like tunnelling between branches, on forces from r²SCAN", "program": "The DFT code, phono3py 4.13 and FourPhonon 1.3, with our own scripts for the force constants", "known_error": "In our test of r²SCAN near 300 K on 7 crystals with such strongly damped phonons, it was typically a factor of 1.4 from the measured value, and mostly too low."}, "notes": ["The conductivity is a mean over directions, for the perfect lattice as it is at 0 K, whether or not that survives to this temperature.", "The force constants were fitted to the forces in 66 randomly displaced supercells, with Born charges found by perturbation theory with r²SCAN.", "The strongest bonds set the cubic forces' share, which says little of a loosely held atom.", "The carriers' medians are weighted by the heat that each mode carries, and that of the free path needn't be the product of the other two. These medians follow whichever modes still carry the heat, so more scattering can raise them.", "Branches are counted from the lowest at each wavevector.", "The phonons' mesh has 441 wavevectors, and a listed mode's share of the heat is that of all its equivalent wavevectors together. The modes nearest Γ also stand for the longer waves that the mesh misses, so their shares, and those of the lowest frequencies, depend on the mesh. The four-phonon rates are sampled at random, so the lifetime and share of a mode that is scattered mostly that way can be far off.", "Tunnelling between branches is in the conductivity, and is left out of the shares of the heat and of the medians.", "The grains' walls are taken to scatter every phonon. The values by axis within one grain have the bulk crystal's tunnelling.", "Wavevectors q are in the reciprocal axes of the conventional cell.", "The remaining notes are on the crystal's structure and ground state.", "In our tests on compounds of Rh, Ir, Pd, Pt or Au with oxygen or a halogen, the gap in r²SCAN was typically 30 to 50% narrower than HSE06's, which may itself be too wide."], "caution": "Some of these results are doubtful; see the notes after them.", "values": {"conductivity_W_per_m_K": 1.9, "conductivity_by_axis_W_per_m_K": {"a": 1.7, "b": 1.7, "c": 2.3}, "isotopically_pure_conductivity_W_per_m_K": 1.9, "conductivity_in_100_nm_grains_W_per_m_K": 1.8, "conductivity_by_axis_within_one_100_nm_grain_W_per_m_K": {"a": 1.6, "b": 1.6, "c": 2.1}, "frequency_below_which_heat_is_carried_in_100_nm_grains_cm-1": {"50%": 87, "90%": 430}, "percent_of_heat_by_the_lowest_three_branches_in_100_nm_grains": 49, "lattice_thermal_diffusivity_mm2_per_s": 0.67, "isochoric_heat_capacity_MJ_per_m3_K": 2.83, "heat_carriers": {"median_free_path_nm": 3.5, "median_speed_km_per_s": 2.7, "median_lifetime_ps": 1.6, "percent_of_heat_capacity_that_carries_half_the_heat": 1.5}, "frequency_below_which_heat_is_carried_cm-1": {"50%": 74, "90%": 404}, "percent_of_heat_by_frequency_cm-1": {"0 to 100": 58, "100 to 200": 20, "200 to 300": 8, "300 to 400": 4, "400 to 500": 2, "500 to 600": 0, "600 to 700": 8}, "percent_of_heat_by_branch": {"1": 14, "2": 19, "3": 21, "4": 1, "5": 2, "6": 1, "7 to 54": 41}, "modes_that_carry_the_most_heat": [{"branch": 3, "at": "q = (0, 0, 1/9)", "equivalent_wavevectors": 2, "frequency_cm-1": 41, "speed_km_per_s": 6.3, "lifetime_ps": 14, "percent_of_heat": 5.3}, {"branch": 3, "at": "q = (1/7, 0, 0)", "equivalent_wavevectors": 4, "frequency_cm-1": 41, "speed_km_per_s": 5.4, "lifetime_ps": 6.2, "percent_of_heat": 4.3}, {"branch": 3, "at": "q = (1/7, 0, 1/9)", "equivalent_wavevectors": 8, "frequency_cm-1": 55, "speed_km_per_s": 5.3, "lifetime_ps": 3.6, "percent_of_heat": 3.8}, {"branch": 2, "at": "q = (1/7, 0, 1/9)", "equivalent_wavevectors": 8, "frequency_cm-1": 34, "speed_km_per_s": 3.3, "lifetime_ps": 8.4, "percent_of_heat": 3.5}, {"branch": 2, "at": "q = (1/7, 0, 0)", "equivalent_wavevectors": 4, "frequency_cm-1": 25, "speed_km_per_s": 3.3, "lifetime_ps": 11, "percent_of_heat": 2.8}, {"branch": 2, "at": "q = (1/7, 1/7, 1/9)", "equivalent_wavevectors": 8, "frequency_cm-1": 42, "speed_km_per_s": 3.2, "lifetime_ps": 5.9, "percent_of_heat": 2.0}, {"branch": 1, "at": "q = (1/7, 0, 1/9)", "equivalent_wavevectors": 8, "frequency_cm-1": 31, "speed_km_per_s": 3.1, "lifetime_ps": 5.4, "percent_of_heat": 2.0}, {"branch": 3, "at": "q = (1/7, 1/7, 1/9)", "equivalent_wavevectors": 8, "frequency_cm-1": 68, "speed_km_per_s": 4.6, "lifetime_ps": 2.6, "percent_of_heat": 1.9}], "heat_capacity_weighted_anharmonic_linewidth_percent_of_frequency": 7.2, "cubic_forces_at_classical_thermal_displacements_percent_of_harmonic": 21, "four_phonon_percent_of_heat_carrying_phonons_scattering": 17, "tunnelling_percent_of_conductivity": 34}, "structure": {"cell": {"a": 6.525, "c": 5.86}, "sites": [["Ba", "2a", 0, 0, 0], ["Y", "4h", 0.1736, 0.6736, 0.5], ["Pd", "2d", 0, 0.5, 0], ["O", "2b", 0, 0, 0.5], ["O", "8k", 0.3593, 0.8593, 0.2587]], "relaxed_in": "r²SCAN", "starting_structure": "a measured one from the Crystallography Open Database"}, "ground_state": {"method": "r²SCAN", "program": "dft", "energy_above_hull_meV_per_atom": 5, "magnetic_order": "none"}, "notes_on_the_results": {"notes": ["The conductivity would be 16% higher without four-phonon scattering, and unchanged in the relaxation-time approximation.", "Our own correction for the longest sound waves, which phono3py's mesh samples poorly, gives 8% of the conductivity.", "Tunnelling isn't calculated again for the mean values without four-phonon scattering, with one isotope of each element and in grains, but is held at 0.64 W/(m K).", "By the fitted force constants, the lowest optical mode at Γ is 89 cm⁻¹, moving the atoms mostly along c, with 100% of its kinetic energy on Ba; and the lowest mode of the waves that double the cell, at X, is 69 cm⁻¹, moving the atoms mostly along c, with 64% of its kinetic energy on Ba and 22% on Y.", "At 600 K its phonons are strongly damped. Heat then also shifts their frequencies, which is left out, and can change the value by a third or more.", "A separate calculation of its harmonic spectrum, by frozen waves, found no imaginary mode at its own wavevectors."]}, "run_times": {"this_property": ["Drawing of randomly displaced supercells: 2 s on 4 vCPUs (AMD EPYC).", "r²SCAN single point, 64 runs: from 8 s (72 atoms, 4 k-points) to 26 s (90 atoms, 6 k-points) on 16 vCPUs (AMD EPYC), summing to 17 min.", "r²SCAN single point, 6 runs (54 atoms): from 15 s (4 k-points) to 20 s (6 k-points) on 4 vCPUs (AMD EPYC), summing to 1.8 min.", "r²SCAN DFPT permittivity and Born charges with their ground state (18 atoms, 54 k-points, further k-points of its own for the field's response): 13 s on 16 vCPUs (AMD EPYC).", "phono3py and FourPhonon, phonon Boltzmann transport with three-phonon scattering and randomly sampled four-phonon processes, after a fit of force constants to given forces (18 atoms, 441 three-phonon q-points): 3.5 min on 16 vCPUs (AMD EPYC).", "Together these used 5.6 vCPU-hours."]}}